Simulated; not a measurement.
{"formula": "Ni4Rh2Pt3", "space_group": "C2/m", "property": "magnetic ground state among collinear orders", "method": {"name": "r²SCAN", "program": "dft", "known_error": "On metals of V to Ni other than oxides and halides in our tests, it told rightly whether a magnet has a net moment or is an antiferromagnet in 82 of 96, made strong magnets' net moments 14% too large on average, and gave moments to 13 of 22 that have no magnetic order. Its competing phases and elements may have used any of our builds. Put on one zero, their energies agreed within 0.13 meV per atom in nine of ten, but about one magnetic run in fifty ended in another state."}, "notes": ["The moments are spins alone, and a site's is that within a sphere whose radius is about 0.4 of its atom's shortest bond.", "A label such as Ni1 counts that element's sites, in the structure's order.", "The values with spin–orbit coupling rest on a further run, with no atom moved and the spins started along c. All the others leave it out.", "Moments that are too large can reverse the polarisation's sign, as they do in iron.", "In our tests r²SCAN made most magnetic metals' net moments too large, a few by over half. A weak moment can be several times too large, and even a large one may not be real.", "The magnetic orders were compared without spin–orbit coupling, which is strong on Rh, and can change which is lowest."], "caution": "Some of these results are doubtful; see the notes after them.", "structure": {"cell": {"a": 13.667, "b": 2.685, "c": 7.139, "beta": 115.44}, "sites": [["Ni", "4i", 0.1838, 0, 0.3335], ["Ni", "4i", 0.479, 0, 0.6727], ["Rh", "4i", 0.3307, 0, 0.9926], ["Pt", "2a", 0, 0, 0], ["Pt", "4i", 0.1412, 0, 0.6517]], "relaxed_in": "r²SCAN", "starting_structure": "a calculated one from the Alexandria database"}, "values": {"magnetic_order": "ferromagnetic", "kind_of_order_is_decided_in_this_method": true, "net_moment_μB_per_formula_unit": 6.45, "magnetisation_T": 0.64, "site_moments_μB": {"Ni1": 1.0, "Ni2": 1.01, "Rh": 0.78, "Pt1": 0.35, "Pt2": 0.44}, "spin_polarisation_at_fermi_level_percent": -57, "with_spin_orbit": {"sizes_of_spin_moments_μB": {"Ni": 0.98, "Rh": 0.73, "Pt": 0.39}, "net_spin_moment_μB_per_formula_unit": 6.21}, "without_it_on_the_same_k_points": {"sizes_of_spin_moments_μB": {"Ni": 1.0, "Rh": 0.75, "Pt": {"from": 0.34, "to": 0.44}}, "net_spin_moment_μB_per_formula_unit": 6.37}, "list_of_orders": [{"order": "parallel spins", "energy_meV_per_magnetic_atom": 0}, {"order": "spins opposed in none of the Rh–Rh pairs at 2.62 Å, all of the Ni1–Ni1 pairs at 2.65 Å and none of the Ni2–Rh pairs at 2.67 Å (0.5 μB on Rh and 0.1 μB on Pt)", "energy_meV_per_magnetic_atom": 32}, {"order": "spins opposed in all of the Rh–Rh pairs at 2.62 Å, none of the Ni2–Pt2 pairs at 2.65 Å, all of the Ni1–Ni1 pairs at 2.65 Å and none of the Ni2–Rh pairs at 2.67 Å (0.4 μB on Rh and 0.2 μB on Pt)", "energy_meV_per_magnetic_atom": 37}]}, "ground_state": {"method": "r²SCAN", "program": "dft", "energy_above_hull_meV_per_atom": 63}, "notes_on_the_results": {"notes": ["By their coarse meshes of k-points, the list's energies can be several meV off.", "The polarisation is averaged over about 0.1 eV, and is negative since it favours the minority spin.", "This is the lowest state found from 41 collinear starts. The list's distances and energies, per Ni or Rh atom, are from rougher runs with fewer k-points, on the structure relaxed from parallel spins. With the two compared states relaxed and with the full k-points, the best other state lies 31 meV per Ni or Rh atom higher. The list leaves out further states, from +42 up."]}}